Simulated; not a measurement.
{"formula": "Sr2PbGe2", "space_group": "Cmmm", "property": "relaxed structure and formation energy", "method": {"name": "r²SCAN", "program": "our DFT code", "known_error": "On alloys and other crystals with few anions or none in our tests, it missed measured formation enthalpies by 0.05 eV per atom and volumes by 1.5% on average. Its competing phases and elements may have used one too. Put on one zero, their energies agreed within 0.13 meV per atom in nine of ten, but about one magnetic run in fifty ended in another state."}, "notes": ["A learned potential took the relaxation's first steps, and DFT finished it. No distortion of lower symmetry was looked for, except any that an order of spins or orbitals brings, so the crystal may be unstable against one.", "The values with spin–orbit coupling rest on a further run, with no atom moved. All the others leave it out. In our tests on six compounds, our DFT code and VASP differed by 0.01 eV per atom on average in the coupling's effect on the formation energy.", "The hull is built from a list of measured and predicted phases of these elements, in the same method. Most of those were relaxed by a learned potential and then loosely by DFT, which in a few left the potential's cell as it was.", "Without spin–orbit coupling, which lowers free atoms of Tl, Pb, Bi and Po, the cohesive energy is too high.", "The states at the Fermi level are averaged over about 0.1 eV.", "The formation energy is relative to fcc Sr (ferromagnetic in r²SCAN, unlike the real metal; the moments lower it by about 8 meV per atom), fcc Pb and diamond Ge.", "Our list of phases has no other structure of this formula, so none was compared."], "structure": {"cell": {"a": 4.017, "b": 15.405, "c": 4.696}, "sites": [["Sr", "4i", 0, 0.1316, 0], ["Pb", "2c", 0.5, 0, 0.5], ["Ge", "4j", 0, 0.2985, 0.5]], "relaxed_in": "r²SCAN", "before_relaxation": {"source": "a calculated one from the Materials Project", "space_group": "Cmmm", "cell": {"a": 4.039, "b": 15.427, "c": 4.664}, "sites": [["Sr", "4i", 0, 0.1317, 0], ["Pb", "2c", 0.5, 0, 0.5], ["Ge", "4j", 0, 0.2984, 0.5]]}}, "values": {"formation_energy_eV_per_atom": -0.637, "energy_above_hull_meV_per_atom": 0, "cohesive_energy_eV_per_atom": 3.47, "band_gap_eV": 0.0, "states_at_fermi_level_per_eV_per_atom": 0.33, "unenhanced_sommerfeld_coefficient_mJ_per_K2_per_mol_of_atoms": 0.78, "density_g_per_cm3": 6.03, "volume_Å3_per_atom": 29.06, "magnetic_order": "none", "formation_energy_with_spin_orbit_eV_per_atom": -0.647, "band_gap_with_spin_orbit_eV": 0.0, "states_at_fermi_level_with_spin_orbit_per_eV_per_atom": 0.32, "dimensions_of_bonding": 3, "is_polar": false, "nearest_neighbours_Å": {"Ge–Ge": 2.5, "Pb–Ge": 3.1, "Sr–Ge": 3.27}, "neighbours": {"Sr": "6 Ge (4 at 3.27 and 2 at 3.48 Å), 4 Pb at 3.70 Å and 5 Sr (2 at 4.02, 1 at 4.05 and 2 at 4.16 Å)", "Pb": "2 Ge at 3.10 Å (180° apart) and 8 Sr at 3.70 Å", "Ge": "2 Ge at 2.50 Å (107° apart), 1 Pb at 3.10 Å and 6 Sr (4 at 3.27 and 2 at 3.48 Å)"}, "lowest_mixture_of_other_formulas": [{"formula": "SrGe2", "space_group": "P-3m1", "share_of_atoms": 0.6, "formation_energy_eV_per_atom": -0.572, "structure_is_from": "the Materials Project"}, {"formula": "SrPb", "space_group": "Cmcm", "share_of_atoms": 0.4, "formation_energy_eV_per_atom": -0.723, "structure_is_from": "the Materials Project"}], "energy_above_that_mixture_meV_per_atom": -4}, "notes_on_the_results": {"notes": ["The relaxed crystal is itself among the listed phases, one from the Materials Project, and the Materials Project or the COD lists a sample in its space group.", "No moments survive from a start with parallel spins."]}, "run_times": {"relaxation_and_ground_state": ["Our DFT code, r²SCAN single point, 4 runs (5 atoms): from 8 s (216 k-points, light settings) to 12 s (576 k-points) on 4 vCPUs (AMD EPYC), summing to 39 s.", "Our DFT code, r²SCAN relaxation (5 atoms, 280 k-points, 5 steps): 16 s on 4 vCPUs (AMD EPYC).", "Our DFT code, r²SCAN relaxation (5 atoms, 576 k-points, 5 steps): 11 s on 16 vCPUs (AMD EPYC).", "Our DFT code, r²SCAN single point with band energies (5 atoms, 336 k-points, bands at 284 k-points): 6 s on 16 vCPUs (AMD EPYC).", "Our DFT code, r²SCAN single point with density of states (5 atoms, 120 k-points, 960-point k-mesh for the density of states): 15 s on 4 vCPUs (AMD EPYC).", "Our DFT code, r²SCAN+SOC single point with density of states (5 atoms, 120 k-points, 960-point k-mesh for the density of states): 16 s on 16 vCPUs (AMD EPYC).", "Together these used 13 vCPU-minutes."]}}